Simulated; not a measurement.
{"formula": "Ba3Bi2MgO9", "space_group": "P-3m1", "property": "lattice thermal conductivity", "of": {"temperature_K": 300}, "method": {"name": "harmonic phonons by finite displacements in r²SCAN", "program": "Our DFT code for the forces and phonopy 4.13 for the interpolation, with our own scripts for the force constants and sums", "known_error": "In our tests of r²SCAN, 11 of 136 crystals with a measured structure had an imaginary mode, and in 7 crystals whose lowest mode was at 20i to 73i cm⁻¹, VASP's lay within 9 cm⁻¹ of it."}, "notes": ["The electrons are smeared by 0.15 eV, which weakens any anomaly that comes from the Fermi surface.", "In a metal an imaginary mode can depend on the functional: in our test on a compound without moments, one of about 70i cm⁻¹ in r²SCAN was a real 75 in PBEsol.", "The k-points can move a metal's low modes far: in our tests a denser mesh raised one by half in one metal, and made a large imaginary one real in another.", "The vibrations are calculated without spin–orbit coupling, which can shift them with such heavy atoms."], "caution": "Some of these results are doubtful; see the notes after them.", "values": {"conductivity_W_per_m_K": null}, "structure": {"cell": {"a": 5.932, "c": 7.28}, "sites": [["Ba", "1a", 0, 0, 0], ["Ba", "2d", "1/3", "2/3", 0.3409], ["Bi", "2d", "1/3", "2/3", 0.8212], ["Mg", "1b", 0, 0, 0.5], ["O", "3e", 0.5, 0, 0], ["O", "6i", 0.1659, 0.8341, 0.6682]], "relaxed_in": "r²SCAN", "starting_structure": "a calculated one from the Alexandria database"}, "ground_state": {"method": "r²SCAN", "program": "our DFT code", "energy_above_hull_meV_per_atom": 0, "magnetic_order": "none"}, "notes_on_the_results": {"notes": ["No conductivity was calculated, since the Boltzmann equation needs every phonon to be real.", "There are imaginary modes at 1 of the 4 wavevectors that were calculated. The lowest calculated mode is 73i cm⁻¹ at A. It has 99% of its kinetic energy on O. O moves furthest. So the crystal, as calculated, would distort at 0 K, unless zero-point motion prevents it. Heat can make such a structure stable, which harmonic phonons can't show.", "The remaining notes are on the crystal's structure and ground state.", "The ground state's bands, in r²SCAN, touch or overlap only slightly, and that functional can close a real gap."]}, "run_times": {"this_property": ["Our DFT code, r²SCAN single point (15 atoms, 288 k-points): 17 s on 4 vCPUs (AMD EPYC).", "Our DFT code, r²SCAN single point, 80 runs: from 16 s (15 atoms, 800 k-points) to 3.7 min (30 atoms, 400 k-points) on 16 vCPUs, summing to 1.7 h.", "phonopy, phonon spectrum and thermal properties from given force constants (15 atoms): 2 s on 4 vCPUs (Intel Xeon).", "phonopy, phonon density of states from given force constants (15 atoms): 2 s on 4 vCPUs (Intel Xeon).", "Together these used 27 vCPU-hours."]}}